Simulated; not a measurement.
{"formula": "NbV2C", "space_group": "Cmcm", "property": "plasma frequency and Fermi velocity", "method": {"name": "r²SCAN", "program": "The DFT code and BoltzTraP2 26.3.1", "known_error": "In our tests on 28 metals, its plasma frequencies missed the measured ones by 13% in the median and were mostly too high, most of all in the magnets Fe and FeSn, at 1.7 and 2.6 times the measured."}, "notes": ["BoltzTraP2 interpolated the bands from 344 irreducible k-points. The sums over the Fermi surface are at 300 K, without spin–orbit coupling. The plasma frequency is Drude's, unscreened. All electrons are taken to have one mean free path λ, which isn't calculated. Correlations that make electrons heavier are left out."], "structure": {"cell": {"a": 3.088, "b": 8.873, "c": 6.915}, "sites": [["Nb", "4c", 0, 0.0431, 0.25], ["V", "8f", 0, 0.3434, 0.0568], ["C", "4c", 0, 0.7588, 0.25]], "relaxed_in": "r²SCAN", "starting_structure": "a calculated one from the Alexandria database"}, "values": {"plasma_frequency_eV": 4.05, "rms_fermi_velocity_1e5_m_per_s": 4.2, "resistivity_times_mean_free_path_1e-16_ohm_m2": 13.3, "lowest_plasma_frequency_eV": 3.97, "highest_plasma_frequency_eV": 4.17, "resistivity_times_mean_free_path_along_best_axis_1e-16_ohm_m2": 12.6, "resistivity_times_mean_free_path_along_worst_axis_1e-16_ohm_m2": 14.2}, "ground_state": {"method": "r²SCAN", "program": "dft", "energy_above_hull_meV_per_atom": 27, "magnetic_order": "none"}, "notes_on_the_results": {"notes": ["The plasma frequency is 4.17 eV along a, 4.00 along c and 3.97 along b, with a root mean square of 4.05.", "The resistivity times λ is 12.6 × 10⁻¹⁶ Ω m² along a, 13.3 along b and 14.2 along c, with a harmonic mean of 13.3."]}, "run_times": {"this_property": ["r²SCAN single point with band energies (8 atoms, 432 k-points, bands at 144 k-points): 11 s on 4 vCPUs (AMD EPYC).", "r²SCAN single point with band energies, 2 runs (8 atoms, 432 k-points): 8 s (bands at 344 k-points) and 9 s (bands at 320 k-points) on 16 vCPUs (AMD EPYC).", "BoltzTraP2, band interpolation and Boltzmann transport, 2 runs (8 atoms, 5 bands): 4 s (144 irreducible k-points) and 4 s (344 irreducible k-points) on 4 vCPUs (AMD EPYC).", "Together these used 5.8 vCPU-minutes."]}}